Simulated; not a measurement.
{"formula": "Pt3Ga2S2", "space_group": "R-3m", "property": "electric field gradients and quadrupole couplings", "method": {"name": "r²SCAN", "program": "dft", "known_error": "In our tests on 74 crystals, 83 quadrupole couplings of various elements lay typically 10% from the measured ones, and within 25% four times in five, though small ones can be far off."}, "notes": ["The gradients are for atoms at rest. Vzz is the tensor's principal value of largest size. A coupling is the size of eQVzz/h, for the isotope's tabulated quadrupole moment Q (Stone, IAEA, INDC(NDS)-0833, 2021). A site's number counts its element's sites in the structure's order.", "Spin–orbit coupling is left out, which can move the gradients at and beside Pt. In our tests it moved some heavy elements' by next to nothing, and Bi's in Bi₂Se₃ by over half."], "caution": "Some of these results are doubtful; see the notes after them.", "values": {"sites": {"Pt": {"Vzz_1e21_V_per_m2": null}, "Ga1": {"Vzz_1e21_V_per_m2": -11.9, "asymmetry": 0.0, "Vzz_axis": "along c", "isotope": "69Ga", "quadrupole_coupling_size_MHz": 49.1, "highest_NQR_line_MHz": 24.5}, "Ga2": {"Vzz_1e21_V_per_m2": 5.87, "asymmetry": 0.0, "Vzz_axis": "along c (towards a neighbouring S)", "isotope": "69Ga", "quadrupole_coupling_size_MHz": 24.3, "highest_NQR_line_MHz": 12.1}, "S": {"Vzz_1e21_V_per_m2": 1.16, "asymmetry": 0.0, "isotope": "33S", "quadrupole_coupling_size_MHz": 1.95, "highest_NQR_line_MHz": 0.973}}}, "structure": {"cell": {"a": 5.74, "c": 12.737}, "sites": [["Pt", "9d", 0.5, 0, 0.5], ["Ga", "3a", 0, 0, 0], ["Ga", "3b", 0, 0, 0.5], ["S", "6c", 0, 0, 0.2941]], "relaxed_in": "r²SCAN", "starting_structure": "a guess, made by putting other elements into a known structure and scaling its cell"}, "ground_state": {"method": "r²SCAN", "program": "dft", "energy_above_hull_meV_per_atom": 284, "magnetic_order": "none"}, "notes_on_the_results": {"notes": ["In 10²¹ V/m², Vzz comes out as −6.36 (asymmetry 0.27) at Pt. That isn't given as a value, since it's what is left of large parts that cancel, on which our codes have disagreed.", "By Löwdin's projections, Ga1's p orbital along the axis of Vzz holds 0.87 electrons, and the two across it 0.55 each on average; Ga2's p orbital along the axis of Vzz holds 0.48 electrons, and the two across it 0.70 each on average. These counts move charge from anions to cations, so they compare only between sites with like neighbours, and to about 0.03 electron. In our tests such counts followed large changes of a gradient, but not always those of about 10%.", "At S, a coarser mesh of k-points may change the gradient by up to a quarter, or by 0.04 × 10²¹ V/m² where it is small."]}, "run_times": {"this_property": ["r²SCAN single point with electric field gradients (7 atoms, 15×15×15 k-mesh): 14 s on 16 vCPUs (AMD EPYC).", "r²SCAN single point with electric field gradients (7 atoms, 12×12×12 k-mesh): 26 s on 4 vCPUs (AMD EPYC).", "r²SCAN single point (7 atoms, 9×9×9 k-mesh): 17 s on 4 vCPUs (AMD EPYC).", "Together these used 6.6 vCPU-minutes."]}}